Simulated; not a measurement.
{"formula": "Pd2As", "space_group": "Amm2", "property": "plasma frequency and Fermi velocity", "method": {"name": "r²SCAN", "program": "The DFT code and BoltzTraP2 26.3.1", "known_error": "In our tests on 28 metals, its plasma frequencies missed the measured ones by 13% in the median and were mostly too high, most of all in the magnets Fe and FeSn, at 1.7 and 2.6 times the measured."}, "notes": ["BoltzTraP2 interpolated the bands from 1664 irreducible k-points. The sums over the Fermi surface are at 300 K, without spin–orbit coupling. The plasma frequency is Drude's, unscreened. All electrons are taken to have one mean free path λ, which isn't calculated. Correlations that make electrons heavier are left out."], "caution": "The crystal's structure or ground state is in some doubt; see the notes after the results.", "values": {"plasma_frequency_eV": 5.19, "rms_fermi_velocity_1e5_m_per_s": 5.63, "resistivity_times_mean_free_path_1e-16_ohm_m2": 11.6, "lowest_plasma_frequency_eV": 4.35, "highest_plasma_frequency_eV": 5.95, "resistivity_times_mean_free_path_along_best_axis_1e-16_ohm_m2": 8.67, "resistivity_times_mean_free_path_along_worst_axis_1e-16_ohm_m2": 14.2}, "structure": {"cell": {"a": 3.072, "b": 3.812, "c": 8.155}, "sites": [["Pd", "2a", 0, 0, 0], ["Pd", "2b", 0.5, 0, 0.3047], ["As", "2a", 0, 0, 0.6959]], "relaxed_in": "r²SCAN", "starting_structure": "a calculated one from the Alexandria database"}, "ground_state": {"method": "r²SCAN", "program": "dft", "energy_above_hull_meV_per_atom": 62, "magnetic_order": "none"}, "notes_on_the_results": {"notes": ["The plasma frequency is 5.95 eV along c, 5.13 along b and 4.35 along a, with a root mean square of 5.19. On their own k-mesh, these sums have 0.52 states per eV and atom at the Fermi level.", "The resistivity times λ is 8.67 × 10⁻¹⁶ Ω m² along c, 13.7 along b and 14.2 along a, with a harmonic mean of 11.6.", "The remaining notes are on the crystal's structure and ground state.", "Another structure of this formula, a measured one (COD 9012381) in space group Cmc2_1, lies 60 meV per atom below the crystal."]}, "run_times": {"this_property": ["r²SCAN single point with band energies, 4 runs (3 atoms, 960 k-points): from 20 s (bands at 253 k-points) to 28 s (bands at 320 k-points) on 4 vCPUs (Intel Xeon), summing to 93 s.", "r²SCAN single point with band energies (3 atoms, 960 k-points, bands at 1,664 k-points): 17 s on 16 vCPUs (Intel Xeon).", "BoltzTraP2, band interpolation and Boltzmann transport, 3 runs (3 atoms, 3 bands): from 6 s (253 irreducible k-points) to 14 s (1,664 irreducible k-points) on 4 vCPUs (AMD EPYC), summing to 26 s.", "Together these used 12 vCPU-minutes."]}}